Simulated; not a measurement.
{"formula": "ScInGa2", "space_group": "P4/mmm", "property": "surface energy and work function", "of": {"face": "(0 0 1)", "termination": "half a plane of ScIn, with 2 Ga at 2.06 Å beneath it as cut"}, "method": {"name": "r²SCAN on a slab", "program": "dft"}, "notes": ["The cut leaves half of one plane on each side, and a face that ends in a whole plane can have very different values.", "The cut breaks 21.8 In–Ga (2.97 Å), 21.8 Sc–Ga (2.97 Å) and 10.9 Sc–In (3.03 Å) bonds per nm², for the two new faces together.", "The slab is bare and stoichiometric. A learned potential (PET-OMat) chose its cut and starting positions, from which r²SCAN relaxed it."], "caution": "Some of these results are doubtful; see the notes after them.", "structure": {"cell": {"a": 4.282, "c": 4.122}, "sites": [["Sc", "1a", 0, 0, 0], ["In", "1c", 0.5, 0.5, 0], ["Ga", "2e", 0, 0.5, 0.5]], "relaxed_in": "r²SCAN", "starting_structure": "a calculated one from the Alexandria database", "slab": {"atoms": 32, "thickness_A": 16.5, "surface_cell": {"a": 6.05, "b": 6.05, "gamma": 90.0}}}, "values": {"surface_energy_J_per_m2": null, "work_function_eV": null}, "ground_state": {"method": "r²SCAN", "program": "dft", "energy_above_hull_meV_per_atom": 38, "magnetic_order": "none"}, "notes_on_the_results": {"notes": ["More than 3.5 Å below the face, neighbouring atoms move 0.5 Å against each other as the slab relaxes, so it may no longer be a piece of this crystal. So its figures are unreliable, and none is given as a value."], "on_the_method": {"known_error": "None applies, since it gives no value."}}, "run_times": {"this_property": ["The learned potential PET-OMat, first guess at the structure, which DFT may not use (4 atoms): 13 s on 4 vCPUs (AMD EPYC).", "The learned potential PET-OMat, screening and relaxations of candidate slabs, 3 runs (at most 112 atoms): from 29 s (1 face) to 2.1 min (13 faces) on 16 vCPUs (AMD EPYC), summing to 3.1 min.", "r²SCAN relaxation in a fixed cell, 4 runs (cell with vacuum): from 8 s (16 atoms, 81 k-points, 4 steps) to 51 s (32 atoms, 36 k-points, 5 steps) on 16 vCPUs, summing to 2.1 min.", "r²SCAN single point, 3 runs (cell with vacuum): from 14 s (16 atoms, 182 k-points) to 42 s (32 atoms, 81 k-points) on 16 vCPUs, summing to 74 s.", "r²SCAN single point, 5 runs: from 24 s (8 atoms, 1,296 k-points) to 69 s (16 atoms, 169 k-points, cell with vacuum) on 4 vCPUs (Intel Xeon), summing to 3.3 min.", "Together these used 1.9 vCPU-hours.", "These runs were for 4 cuts of its faces together."]}}